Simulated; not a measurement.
{"material": "amorphous Sn₃₈Zn₃₄Ga₂₈ oxide", "nominal_atomic_percent": {"Ga": 11.11, "O": 60.32, "Sn": 15.08, "Zn": 13.49}, "how_its_cells_were_made": "The learned potential PET-MAD-S 1.6 cooled 6 melts of about 100 atoms (starting temperature 3300 to 3800 K) at 72 to 83 K/ps, with its pressure corrected to DFT's, to 45% of their starting temperature, and then to 300 K in a few ps. VASP, in r²SCAN+rVV10 without spin, then relaxed each glass's atoms and volume at 0 K. Springs kept the hot anions from pairing. So fast a quench leaves more disorder than a real glass has, and the composition may really crystallise or unmix.", "cell": "Number 3 of 6. One cell's values scatter about the glass's.", "atoms_in_the_cell": {"Ga": 12, "O": 61, "Sn": 15, "Zn": 13}, "structure": {"method": "A learned potential's quench, last relaxed in r²SCAN+rVV10 by our DFT code.", "cubic_cell_side_angstrom": 10.751, "positions_angstrom": {"Ga": [[1.42, 3.45, 7.42], [0.85, 9.6, 4.57], [6.05, 3.93, 8.35], [2.6, 8.32, 0.77], [7.51, 9.06, 2.21], [3.62, 6.86, 3.4], [6.03, 2.1, 6.02], [6.6, 3.16, 0.56], [9.32, 2.94, 4.26], [4.1, 4.21, 5.46], [4.54, 9.8, 3.0], [0.56, 5.85, 0.01]], "O": [[9.75, 1.63, 1.07], [0.24, 9.72, 2.8], [8.71, 9.98, 1.13], [9.37, 1.23, 6.66], [2.69, 3.78, 8.77], [3.06, 9.73, 1.85], [0.06, 3.32, 3.21], [1.44, 1.8, 6.62], [4.45, 0.69, 3.85], [6.86, 1.42, 0.25], [10.4, 9.87, 5.86], [4.59, 6.48, 9.43], [6.18, 3.67, 5.08], [7.83, 4.49, 8.33], [3.83, 7.09, 1.53], [5.57, 8.27, 6.83], [0.14, 6.95, 7.04], [7.5, 10.26, 9.18], [7.79, 9.2, 4.06], [5.47, 3.96, 10.08], [9.94, 5.57, 1.51], [8.2, 4.05, 0.25], [2.07, 8.28, 4.87], [3.18, 4.32, 0.95], [4.63, 5.42, 4.06], [10.53, 4.03, 7.89], [1.51, 1.2, 9.24], [7.31, 6.16, 4.31], [4.95, 9.91, 9.15], [3.14, 3.05, 4.24], [7.96, 9.27, 6.87], [8.87, 3.73, 5.81], [6.37, 5.71, 1.41], [6.6, 0.42, 5.83], [1.72, 6.37, 9.36], [8.44, 7.49, 1.9], [6.73, 2.3, 7.74], [3.91, 1.32, 10.24], [8.84, 1.19, 3.97], [1.76, 9.9, 7.48], [1.05, 7.38, 1.02], [4.97, 4.99, 7.21], [2.28, 2.04, 1.73], [5.64, 3.2, 2.15], [10.33, 9.37, 8.82], [2.08, 5.83, 3.69], [4.04, 10.66, 6.79], [2.81, 7.38, 7.19], [7.79, 6.64, 7.01], [1.77, 0.4, 4.28], [9.79, 6.4, 9.78], [0.69, 3.93, 0.15], [2.3, 4.85, 6.35], [7.3, 7.42, 9.77], [10.37, 7.06, 4.16], [4.55, 8.32, 4.09], [4.27, 2.54, 6.45], [2.4, 9.04, 9.84], [8.31, 3.98, 3.01], [5.87, 9.72, 1.72], [9.63, 1.58, 9.1]], "Sn": [[8.86, 2.88, 7.71], [3.13, 10.73, 8.85], [0.14, 0.37, 7.72], [8.57, 0.6, 10.45], [1.2, 8.13, 8.38], [3.1, 1.25, 5.43], [8.55, 10.54, 5.41], [2.4, 2.72, 10.55], [6.37, 4.7, 3.28], [3.23, 5.69, 8.16], [4.61, 5.56, 0.43], [6.17, 10.08, 7.56], [8.22, 6.19, 0.31], [9.86, 3.57, 1.4], [1.16, 6.55, 5.35]], "Zn": [[4.07, 2.2, 2.63], [9.02, 6.02, 3.38], [1.92, 3.95, 2.97], [5.47, 0.04, 0.07], [1.75, 0.31, 2.31], [7.18, 7.85, 5.5], [10.48, 7.89, 2.29], [3.79, 8.67, 6.01], [6.19, 6.98, 8.22], [7.48, 5.08, 5.99], [9.44, 5.87, 7.91], [8.55, 8.58, 8.73], [9.66, 0.32, 2.48]]}}, "density": {"method": "The volume that VASP's r²SCAN+rVV10 gave after the learned potential's quench.", "known_error": "It was 4% from the measured density (root mean square) in 45 oxide glasses and dense films.", "g_per_cm3": 5.94}, "thermal_conductivity": {"method": "Calculated by the harmonic theory of Allen and Feldman, in r²SCAN+rVV10 without spin, by our plane-wave PAW DFT code. That relaxed the cell's atoms again at its volume, to 0.003 eV/Å, and found its force constants by perturbation theory, at 500 eV and Γ. They were interpolated to 4×4×4 wavevectors, with the long-ranged forces of the Born charges. A mode's diffusivity sums its couplings to the others by the heat flux, and we gave that sum's delta function a Gaussian's standard deviation of 1 meV, which is four spacings of the lower half of the modes. The modes have Bose–Einstein statistics, and the structure is frozen at every temperature. Anharmonicity, the long free paths of sound waves, any electrons' heat and a film's interfaces are left out.", "known_error": "It usually reads low, and it failed its check on films. For about 55 bulk oxide glasses at room temperature, it gave a median 0.8 of the measured value, and 0.65 to 1.1 for eight in ten. About a quarter of those were measured as diffusivities, which we multiplied by our own heat capacities. For 19 oxide and nitride films the median was 0.8 too, but that range was 0.5 to 1.6, and it predicted the changes between one laboratory's films no better than assuming none. In–Zn and In–Ga–Zn oxides read 0.45 to 0.75, and no oxide of Hf or Zr could be checked. Other temperatures are nearly unchecked, and the cold values can be much lower still, as Si₃N₄'s was at 100 K.", "at_300_k_w_per_m_k": 0.817, "along_x_y_and_z_at_300_k_w_per_m_k": [0.831, 0.822, 0.799], "by_temperature_w_per_m_k": {"100 K": 0.456, "150 K": 0.601, "200 K": 0.7, "250 K": 0.769, "300 K": 0.817, "400 K": 0.877, "500 K": 0.909, "600 K": 0.929}}, "dielectric_response": {"method": "Perturbation theory in r²SCAN+rVV10 by our DFT code, on a shifted 2×2×2 mesh, with the ions' part from the harmonic modes at Γ. One soft mode can dominate that part in a cell.", "known_error": "These weren't themselves checked against measurements. In 356 oxide cells both constants were a median 2% above those of a method in VASP, whose static constant erred by about 25% against measured oxides. That one was 1.6 to 1.8 times too high for five of nine films with much La or Zr, and only 0.4 to 0.6 of the four highest measured constants, those of Nb₂O₅, SrTa₂O₆, LaLuO₃ and a bismuth borate.", "electronic_dielectric_constant": 4.06, "static_dielectric_constant": 12.7, "mean_born_charges_e": {"Ga": 2.92, "O": -2.03, "Sn": 4.01, "Zn": 2.22}}, "run_times": ["r²SCAN+rVV10 relaxation, perturbation theory with a field and Allen–Feldman sums in our DFT code (101 atoms): 639 s on 16 vCPUs (AMD EPYC)."]}